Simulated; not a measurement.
{"fragment": "BOC(CH3)(CHC(CH3)(O))", "formula": "BC5H7O2", "face": "Mo(110)", "about": "Part of a network of reactions for the thermal atomic layer deposition of Mo on itself. The slab was cut from the crystal at rev-vdW-DF2's lattice (a = 3.149 Å), and is 6.7 Å thick, with its lowest 50% of atoms held. In rev-vdW-DF2's tests of this slab with Cl, CO and an adatom, a finer k-mesh than the energies' moved an energy of adsorption by up to 0.03 eV (1.5%), a wider cell (where the site was the same) by 0.02 eV (0.8%), and more held layers by 0.02 eV (0.9%), where the percentages are of those energies' mean size. ", "method": "Plane-wave PAW DFT. rev-vdW-DF2 made the structures and vibrations, from starts that learned potentials proposed, and r²SCAN+rVV10, optB88-vdW and RPBE are single points on those structures. optB88-vdW is close kin to rev-vdW-DF2, so their agreement shows little, and RPBE has no dispersion, so it binds large fragments too weakly. A star marks what is adsorbed. Each fragment is alone in its cell on a clean face, where a film that grows is crowded and rough. Energies are electronic, with no zero-point energy unless they say so. The slab is Mo64, with its lowest 32 atoms held, in a cell of 1.12 nm² by 25 Å, with a dipole correction. Its k-mesh is 2×2 shifted for structures and 3×3 for energies, which are extrapolated from a Gaussian smearing of 0.2 eV. Each energy had a search for lower electronic states. rev-vdW-DF2's also tested for a magnet, and the other methods have spin only where it found one. Free molecules and solids were relaxed in rev-vdW-DF2 too, in cells and meshes of their own, and each method has one cutoff for them and the slab. Atoms count as bonded within 1.22 times the sum of their covalent radii plus 0.1 Å, and hollows of different stacking aren't told apart. Wavenumbers are with the slab held still, so by the reduced mass the stretch of a bond to one of its atoms is too low, by up to about half where that atom is much the lighter.", "search": "The learned potential PET-MAD relaxed 112 starts, which were made by docking it at random sites. It then tried 96 changes to the lowest. Another learned potential relaxed 144 more starts. DFT relaxed 5 of the proposed structures.", "known_errors": ["Against 9 binding energies of H, O and small molecules on Ru, Rh and Ir, derived from measurements, the mean absolute error was 0.33 eV (29% of the mean size) in rev-vdW-DF2, 0.49 (43%) in r²SCAN+rVV10, 0.33 (29%) in optB88-vdW and 0.29 (25%) in RPBE. In rev-vdW-DF2, all of them were too strong. RPBE's error is mostly that of NH₃ and two alkanes, which it binds too weakly or not at all. In rev-vdW-DF2, 7 differences between them of over 0.2 eV (0.61 on average) were 25% off, and 100% had the right sign. So rev-vdW-DF2 missed our pass mark (0.2 eV and 25%, with differences under 50% off and 85% right in sign). Trends between faces are barely tested. No measured case had a halogen, a precursor or a large ligand, or was on Mo or a compound.", "A random 75 early fragments were searched again, about three times as hard and from another seed. In rev-vdW-DF2 that found a state over 0.1 eV lower (3% of a mean formation energy) in 6 of them, by at most 0.8 eV. The larger ones among them had had about 50 to 65 starts on PET-MAD, where later ones have 112."], "first_starts_that_became_something_else_on_PET-MAD": {"cyclo[BC(CH3)(CHC(CH3)(O))O]*": 31, "CH3CCHC(CH3)O* + BO*": 3, "cyclo[BOC(CH3)CHC(CH3)O]*": 2, "cyclo[BC(CH3)(O)CHC(CH3)O]*": 1}, "formation_energy_eV": {"reaction": "BH3(g) + 2 H2O(g) + 5 CH4(g) → BOC(CH3)(CHC(CH3)(O))* + 10 H2(g)", "rev-vdW-DF2": 1.51, "r²SCAN+rVV10": 1.98, "optB88-vdW": 1.52, "RPBE": 4.25, "range": "2.74 eV, 118% of their mean size (0.47 eV without RPBE)", "signs": "agree"}, "in_rev-vdW-DF2": {"bonded": "B to 3 Mo; C to 1 Mo (×2); C to 2 Mo; O to 2 Mo", "bonds_to_the_slab_Å": {"B1–Mo(s)": [2.16, 2.31, 2.57], "C3–Mo(s)": [2.22], "C8–Mo(s)": [2.44, 2.55], "C10–Mo(s)": [2.23], "O15–Mo(s)": [2.1, 2.29]}, "own_bonds_Å": {"B1–O2": 1.37, "O2–C3": 1.48, "C3–C4": 1.51, "C3–C8": 1.48, "C8–C10": 1.45, "C10–C11": 1.51, "C10–O15": 1.4}, "bader_charge_e": -1.56, "bader_charges_e": {"B1": 0.38, "O2": -1.29, "C3": 0.18, "C4": 0.02, "C8": -0.21, "C10": 0.32, "C11": 0.04, "O15": -1.1}, "work_function_eV": {"clean": 4.84, "with_it": 4.49}, "d_band_centre_of_the_bonded_atoms_when_clean_eV": -0.21, "largest_move_of_a_slab_atom_Å": 0.15, "wavenumbers_cm-1": "83 90 116 124 165 203 208 221 245 258 269 313 353 385 403 427 480 547 581 733 774 835 884 974 988 996 1031 1094 1167 1204 1235 1341 1350 1353 1396 1404 1426 1434 2872 2892 2927 2940 2998 3005 3026", "poses_and_their_eV_above_it_on_the_structures_mesh": [["B to 3 Mo; C to 1 Mo (×2); C to 2 Mo; O to 2 Mo", 0.0], ["B to 4 Mo; C to 1 Mo (×3); O to 3 Mo", 0.05], ["B to 3 Mo; O to 1 Mo; C to 2 Mo (×2); C to 1 Mo; O to 3 Mo", 0.07], ["B to 3 Mo; C to 1 Mo (×2); C to 3 Mo; H to 1 Mo; O to 3 Mo", 0.11]], "structure_Å": "B1 0.00 0.00 1.58; O2 -0.47 -0.56 2.74; C3 -1.23 -1.72 2.23; C4 -2.52 -1.82 3.01; H5 -3.03 -2.77 2.81; H6 -2.30 -1.77 4.09; H7 -3.20 -0.98 2.78; C8 -0.32 -2.89 2.15; H9 0.65 -2.66 2.61; C10 -0.55 -4.32 2.12; C11 0.11 -5.20 3.15; H12 -0.47 -5.19 4.09; H13 1.13 -4.85 3.37; H14 0.17 -6.25 2.80; O15 -1.76 -4.84 1.63; Mo(s) -0.84 -1.53 0.06; Mo(s) -1.68 1.18 0.03; Mo(s) 1.03 1.15 0.07; Mo(s) 0.26 -4.00 0.06; Mo(s) -1.64 -6.53 0.08; Mo(s) -2.72 -3.97 -0.01"}, "doubts": ["Some of these results are doubtful; see the notes after them."], "notes_on_the_results": {"doubts": ["In DFT 1 of its 5 starts didn't stay whole, and the lowest of those became cyclo[BC(CH3)(CHC(CH3)(O))O]*, so this minimum may be a high and short-lived one, whose energy is no guide to how strongly the face binds it."]}, "run_times": ["a search for a fragment's poses with the learned potential PET-MAD (79 atoms): 1,169 s on 16 vCPUs (Intel Xeon).", "relaxations with a learned potential, and not DFT (79 atoms): 21 s on one shared H100.", "rev-vdW-DF2 relaxation of a slab, 6 runs (64 to 79 atoms): 29 to 247 s each on 16 vCPUs (AMD EPYC, Intel Xeon).", "rev-vdW-DF2 single point on a slab, with a search for lower electronic states, 4 runs (64 to 79 atoms): 20 to 501 s each on 16 vCPUs (AMD EPYC, Intel Xeon).", "r²SCAN+rVV10 single point on a slab, with a search for lower electronic states, 2 runs (64 to 79 atoms): 166 to 244 s each on 16 vCPUs (AMD EPYC, Intel Xeon).", "optB88-vdW single point on a slab, with a search for lower electronic states, 2 runs (64 to 79 atoms): 41 to 109 s each on 16 vCPUs (AMD EPYC).", "RPBE single point on a slab, with a search for lower electronic states, 2 runs (64 to 79 atoms): 45 to 48 s each on 16 vCPUs (AMD EPYC).", "rev-vdW-DF2 force constants of an adsorbate by finite differences in the DFT code, 3 runs (79 atoms): 475 to 1,335 s each on 16 vCPUs (AMD EPYC, Intel Xeon)."]}